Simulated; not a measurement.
{"reaction": "Bi(OMe)3 → BiH(OMe)2 + HCHO", "what": "β-Hydride elimination from OMe in trimethoxobismuth, in the gas", "ligands": {"OMe": "methoxo"}, "about": "Each species is calculated as one uncharged molecule in vacuum, in its lowest form found, whatever its form in a real solid, liquid or vapour. Molecules are chosen to fill series, and some have never been made.", "series": ["β-Hydride elimination from OMe in M(OMe)3, in the gas", "β-Hydride elimination from X in BiX3, in the gas"], "method": {"program": "The DFT code, in Gaussian basis sets, with all electrons and scalar relativity (X2C).", "structures": "Shapes, conformers and spins were searched with the learned potential OrbMol-v2. The lowest few of each spin were then relaxed in PBE0-D3(BJ), which also gave the harmonic vibrations. That used x2c-TZVPPall on C and H, and the energies' basis on other atoms.", "energies": "Single points on those structures, each with a search for lower electronic states, in x2c-TZVPPall (quadruple zeta from K on) with added diffuse functions, and with no counterpoise correction. Open shells are unrestricted, and so is a singlet where that lowers it. Each species has the spin that is lowest in ωB97M-V, which is the main method. ωB97M(2) is a double hybrid.", "CCSD(T)": "On restricted Hartree–Fock orbitals, in x2c-TZVPPall, plus MP2's change on going to x2c-QZVPPall with added diffuse functions. Hf to Hg instead have cc-pwCVTZ-PP and cc-pwCVQZ-PP, with core potentials. The valence is correlated, with any shells just under it, and the rest is frozen. It isn't extrapolated to a complete basis.", "thermal_terms": "An ideal gas at 1 bar, of rigid rotors with PBE0-D3(BJ)'s unscaled harmonic vibrations. The entropy of modes under about 100 cm⁻¹ is damped by Grimme's formula. Only one conformer counts, so entropies and free energies of floppy molecules are rough. All the methods share these terms, and the spin–orbit shift.", "charges_and_bond_orders": "Intrinsic charges and spin populations come from the DFT code's own form of intrinsic atomic orbitals, and bond orders are Wiberg–Mayer indices in similar orbitals.", "spin_orbit_coupling": "Its shift is that of self-consistent two-component PBE0, in a triple-zeta basis with spin–orbit core potentials on heavy atoms. A light degenerate radical has its first-order lowering instead, and a free F, Cl or Br atom has its hydride's shift plus that lowering (an atom's from the DFT code's built-in PBE atom)."}, "check_against_measurements": "This kind of step is unchecked, as the check had no such case. On 16 measured enthalpies of reductive elimination (of H2, CH4, SiH4 or a halogen, mostly from groups 13 and 14), ωB97M-V is off by a mean of 11 kJ/mol (3.7%), and passes the marks that were set beforehand.", "check_of_the_search": "Of 139 random reactions that were searched again, with 2.5 times the effort and other random starts, 0 of 263 species and 2 of 32 saddles came out over 4 kJ/mol lower. The largest fall in a barrier was 41 kJ/mol (13%). The reaction enthalpies moved by a mean of 0.1 kJ/mol (0.04%). That leaves out 1 whose repeat hadn't ended.", "products_less_reactants": {"enthalpy_at_298_K_kJ_per_mol": {"ωB97M-V": 126.5, "PBE0-D3(BJ)": 132.5, "r²SCAN-D4": 137.1, "ωB97M(2)": 129.9, "CCSD(T)": 125.8}, "agreement": "The 5 values agree on its sign. They span 11 kJ/mol, or 9% of ωB97M-V's.", "its_parts_kJ_per_mol": {"ωB97M-V electronic energy": 152.5, "spin–orbit shift": -5.1, "PBE0-D3(BJ) zero-point energy": -22.5, "heating to 298 K": 1.7}, "PBE0-D3(BJ)_entropy_at_298_K_J_per_mol_K": 161, "ωB97M-V_Gibbs_energy_at_1_bar_kJ_per_mol": {"298 K": 78, "500 K": 45, "700 K": 13}, "D3(BJ)_dispersion's_part_of_PBE0's_value_kJ_per_mol": 10.3}, "barrier": {"path": "One step, in the reactant's spin, in which a hydrogen moves from the ligand's β carbon to the centre, through a four-membered ring. No other mechanism was searched, and one may be faster.", "search": "It's the lowest found in 32 tries with the learned potential OrbMol-v2, refined in PBE0-D3(BJ). Only the potential's own saddle, which lies close by, was followed downhill to both sides.", "check_against_measurements": "This reaction counts as unchecked, as the check had too few cases like it. A check on 9 measured activation energies (of β-hydride elimination from alkyls of B, Al and Ga, and of the decay of SiH4, Si2H6 and GeH4) missed its marks, as only 5 gave a saddle in PBE0. With ωB97M-V added for such saddles, 9 of the same cases give one, and ωB97M-V is off by a mean of 10 kJ/mol (6.3%), and most on Si2H6, whose saddle lies under its products. Its changes between like molecules are 83% off, and too few are clear for a verdict.", "from_the_separate_reactants_to_the_saddle_without_tunnelling": {"enthalpy_at_298_K_kJ_per_mol": {"ωB97M-V": 175.2, "PBE0-D3(BJ)": 161.8, "r²SCAN-D4": 154.2, "ωB97M(2)": 177.4, "CCSD(T)": 176.1}, "agreement": "The 5 values agree on its sign. They span 23 kJ/mol, or 13% of ωB97M-V's.", "its_parts_kJ_per_mol": {"ωB97M-V electronic energy": 194.1, "spin–orbit shift": -1.1, "PBE0-D3(BJ) zero-point energy": -17.8, "heating to 298 K": 0.0}, "PBE0-D3(BJ)_entropy_at_298_K_J_per_mol_K": 9, "ωB97M-V_Gibbs_energy_at_1_bar_kJ_per_mol": {"298 K": 172, "500 K": 172, "700 K": 172}, "D3(BJ)_dispersion's_part_of_PBE0's_value_kJ_per_mol": 2.9}, "saddle_in_PBE0-D3(BJ)": {"imaginary_wavenumber_cm⁻¹": 514, "breaking": [{"bond": "C–H", "length_Å": 1.507, "order": 0.38}, {"bond": "Bi–O", "length_Å": 2.571, "order": 0.21}], "forming": [{"bond": "Bi–H", "length_Å": 1.955, "order": 0.47}], "moving_hydrogen's_intrinsic_charge_e": -0.09, "centre's_intrinsic_charge_e": 1.38, "atoms_Å": "Bi 0.000 0.000 0.000; C 0.138 -1.120 2.892; O -0.642 -0.532 1.882; H 0.838 -0.398 3.330; H -0.530 -1.468 3.685; H 0.719 -1.971 2.524; C 1.836 1.882 -0.855; O 1.360 1.214 -1.814; H 1.616 2.960 -0.767; H 1.083 1.574 0.414; H 2.793 1.584 -0.392; C 2.403 -1.652 -0.927; O 1.578 -1.286 0.158; H 2.000 -2.529 -1.445; H 3.385 -1.918 -0.525; H 2.527 -0.844 -1.653"}}, "rates": {"method": "Transition-state theory for this one path, with no tunnelling or recrossing. It's capped where the step or its reverse would outrun the collisions of hard spheres 5 Å across. It's the forward rate alone, in the high-pressure limit, so a small molecule at a reactor's pressure can be far slower, and a surface far faster. The rates aren't checked against measurements, and an error of 10 kJ/mol changes one 8-fold at 300 °C. The methods share their entropies, whose error can be tenfold too, and isn't in the spread.", "200 °C": {"log10_of_the_rate_per_s": {"ωB97M-V": -6.0, "PBE0-D3(BJ)": -4.5, "r²SCAN-D4": -3.7, "ωB97M(2)": -6.2, "CCSD(T)": -6.1}, "spread_across_methods_in_powers_of_ten": 2.6, "in_ωB97M-V": {"set_by": "the saddle", "ΔH_kJ_per_mol": 175, "log10_of_the_prefactor_of_exp(−ΔH/RT)_per_s": 13.3}}, "300 °C": {"log10_of_the_rate_per_s": {"ωB97M-V": -2.6, "PBE0-D3(BJ)": -1.4, "r²SCAN-D4": -0.7, "ωB97M(2)": -2.8, "CCSD(T)": -2.7}, "spread_across_methods_in_powers_of_ten": 2.1, "in_ωB97M-V": {"set_by": "the saddle", "ΔH_kJ_per_mol": 175, "log10_of_the_prefactor_of_exp(−ΔH/RT)_per_s": 13.3}}, "400 °C": {"log10_of_the_rate_per_s": {"ωB97M-V": -0.2, "PBE0-D3(BJ)": 0.8, "r²SCAN-D4": 1.4, "ωB97M(2)": -0.4, "CCSD(T)": -0.3}, "spread_across_methods_in_powers_of_ten": 1.8, "in_ωB97M-V": {"set_by": "the saddle", "ΔH_kJ_per_mol": 175, "log10_of_the_prefactor_of_exp(−ΔH/RT)_per_s": 13.4}}}, "species": [{"species": "Bi(OMe)3", "name": "trimethoxobismuth", "formula": "C3H9BiO3", "spin": "singlet", "starts_relaxed": {"by the learned potential": 40, "by DFT, until clearly higher": 2}, "in_PBE0-D3(BJ)": {"bonds_to_the_centre": [{"ligand": "OMe", "count": 3, "distances_Å": {"Bi–O": 2.053}, "bond_order": 0.74, "relaxed_force_constant_N_per_m": 268, "ligand's_intrinsic_charge_e": -0.49}], "angles_degrees": {"O–Bi–O": [97]}, "centre's_charge_e": {"intrinsic": 1.48, "Bader": 1.81}, "dipole_moment_D": 0.54, "highest_filled_level_eV": -7.61, "orbital_gap_eV": 6.8, "zero_point_energy_kJ_per_mol": 326.5, "entropy_at_298_K_J_per_mol_K": 441, "strongest_harmonic_infrared_bands_[cm⁻¹,km/mol]": [[490, 192], [1088, 221], [1117, 280], [3004, 207], [3064, 121]], "atoms_Å": "Bi 0.000 0.000 0.000; C -0.066 1.315 2.754; O -0.443 0.190 1.995; H -0.724 1.377 3.625; H 0.967 1.230 3.112; H -0.156 2.249 2.190; C 1.844 2.428 -0.089; O 0.543 1.952 -0.334; H 1.979 2.704 0.964; H 2.614 1.695 -0.351; H 2.003 3.322 -0.698; C 2.579 -0.746 1.450; O 1.891 -0.769 0.223; H 1.921 -0.945 2.302; H 3.072 0.220 1.618; H 3.349 -1.521 1.426"}}, {"species": "BiH(OMe)2", "name": "hydridodimethoxobismuth", "formula": "C2H7BiO2", "spin": "singlet", "starts_relaxed": {"by the learned potential": 32, "by DFT, until clearly higher": 2}, "in_PBE0-D3(BJ)": {"bonds_to_the_centre": [{"ligand": "H", "count": 1, "distances_Å": {"Bi–H": 1.818}, "bond_order": 0.91, "relaxed_force_constant_N_per_m": 177, "ligand's_intrinsic_charge_e": -0.17}, {"ligand": "OMe", "count": 2, "distances_Å": {"Bi–O": 2.055}, "bond_order": 0.76, "relaxed_force_constant_N_per_m": 272, "ligand's_intrinsic_charge_e": -0.48}], "angles_degrees": {"H–Bi–O": [92], "O–Bi–O": [101]}, "centre's_charge_e": {"intrinsic": 1.13, "Bader": 1.53}, "dipole_moment_D": 1.67, "highest_filled_level_eV": -7.46, "orbital_gap_eV": 6.47, "zero_point_energy_kJ_per_mol": 233.9, "entropy_at_298_K_J_per_mol_K": 384, "strongest_harmonic_infrared_bands_[cm⁻¹,km/mol]": [[492, 118], [1097, 94], [1118, 236], [1735, 258], [2990, 128]], "atoms_Å": "Bi 0.000 0.000 0.000; H -0.382 -1.273 -1.240; C -1.358 -2.322 1.442; O -0.423 -1.280 1.551; H -2.376 -1.973 1.647; H -1.352 -2.789 0.448; H -1.107 -3.090 2.179; C -2.976 0.197 -0.616; O -1.822 0.915 -0.264; H -3.691 0.892 -1.065; H -3.450 -0.261 0.259; H -2.768 -0.597 -1.345"}}, {"species": "HCHO", "name": "formaldehyde", "formula": "CH2O", "smiles": "C=O", "spin": "singlet"}], "run_times": ["search over shapes, conformers and spins, with the learned potential OrbMol-v2, 3 runs (4 to 16 atoms): 12 to 233 s each on 4 vCPUs (AMD EPYC, Intel Xeon).", "PBE0-D3(BJ) relaxations and vibrations, in the DFT code, 2 runs (12 to 16 atoms): 248 to 323 s each on 8 vCPUs (AMD EPYC, Intel Xeon).", "single points in four functionals, with PBE0's charges and bond orders, in the DFT code, 3 runs (12 to 16 atoms): 107 to 174 s each on 8 vCPUs (AMD EPYC).", "PBE0-D3(BJ) relaxations and vibrations, in the DFT code (4 atoms): 8 s on 4 vCPUs (AMD EPYC).", "single points in four functionals, with PBE0's charges and bond orders, in the DFT code (4 atoms): 11 s on 4 vCPUs (AMD EPYC).", "PBE0 single points without and with spin–orbit coupling, in the DFT code, 2 runs (16 atoms): 14 to 15 s each on 8 vCPUs (AMD EPYC).", "CCSD(T) in a triple-zeta basis, and MP2 in a quadruple-zeta one, in the DFT code, 3 runs (12 to 16 atoms): 59 to 281 s each on 16 vCPUs (AMD EPYC).", "PBE0 single points without and with spin–orbit coupling, in the DFT code, 2 runs (4 to 12 atoms): 3 to 11 s each on 4 vCPUs (AMD EPYC).", "CCSD(T) in a triple-zeta basis, and MP2 in a quadruple-zeta one, in the DFT code (4 atoms): 4 s on 4 vCPUs (AMD EPYC).", "search for the saddle point, with the learned potential OrbMol-v2 (16 atoms): 363 s on 4 vCPUs (AMD EPYC).", "PBE0-D3(BJ) saddle search and vibrations, in the DFT code (16 atoms): 165 s on 8 vCPUs (AMD EPYC)."]}